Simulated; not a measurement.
{"formula": "CuMgAuO4", "space_group": "Imma", "property": "elastic stiffness", "method": {"name": "r²SCAN, from the stresses under strains of about 1% with the atoms relaxed, at 0 K", "program": "dft", "known_error": "In our tests of r²SCAN on semiconductors and insulators without moments, the bulk modulus was typically 6% from the measured one (167 crystals), and the shear modulus 4%, mostly too high (57). The strained cells have tetrahedra with Blöchl's correction."}, "notes": ["The constants are the independent ones, in Voigt's notation, with x along a and y in the plane of a and b.", "The values leave out spin–orbit coupling.", "The remaining notes are on the crystal's structure and ground state.", "r²SCAN binds monovalent Cu in oxides too weakly against divalent Cu and the metal, by about 0.1 eV for each Cu atom in our test against measurement. So it makes Cu₂O unstable against CuO and Cu, though the real one is stable.", "r²SCAN puts Cu's and Ag's filled d levels too high, so such a compound's gap is typically 0.8 to 1.5 eV too narrow, and can close."], "caution": "Some of these results are doubtful; see the notes after them.", "structure": {"cell": {"a": 5.453, "b": 5.789, "c": 11.821}, "sites": [["Cu", "4c", 0.25, 0.25, 0.25], ["Mg", "4e", 0, 0.25, 0.6434], ["Au", "4a", 0, 0, 0], ["O", "8h", 0, 0.0401, 0.2646], ["O", "8i", 0.2376, 0.25, 0.9671]], "relaxed_in": "r²SCAN", "starting_structure": "a calculated one from the Alexandria database"}, "values": {"bulk_modulus_GPa": null, "shear_modulus_GPa": null, "young_modulus_GPa": null, "poisson_ratio": null, "elastically_stable": false, "elastic_constants_GPa": {"C11": 242, "C12": 93.8, "C13": 49.0, "C22": 266, "C23": 61.3, "C33": 50.3, "C44": 17.0, "C55": -10.4, "C66": 15.1}, "density_g_per_cm3": 6.21}, "ground_state": {"method": "r²SCAN", "program": "dft", "energy_above_hull_meV_per_atom": 93, "magnetic_order": "none"}, "notes_on_the_results": {"notes": ["The crystal is mechanically unstable, and has no moduli: the strain ε₅ lowers its energy."]}, "run_times": {"this_property": ["r²SCAN relaxation in a fixed cell for the elastic constants, 7 runs (14 atoms, 13×13×13 k-mesh): from 17 s (1 step) to 65 s (5 steps) on 16 vCPUs (AMD EPYC), summing to 5.6 min.", "r²SCAN single point for the elastic constants (14 atoms, 13×13×13 k-mesh): 28 s on 16 vCPUs (AMD EPYC).", "Together these used 97 vCPU-minutes."]}}